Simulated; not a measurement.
{"material": "amorphous Ag₁₄Ga₆Se₈₀", "family": "selector and phase-change alloys", "design": {"base": "Se", "second": "Ag", "second_percent": 14, "third": "Ga", "third_percent": 6, "fourth": null, "fourth_percent": 0}, "nominal_atomic_percent": {"Ag": 14.0, "Ga": 6.0, "Se": 80.0}, "method": "One cell of this glass, which learned potentials quenched from the melt and DFT then relaxed. One cell's values scatter about the glass's. The melts were cooled under a load, which was chosen to bring six trial glasses near their measured densities. So fast a quench leaves more disorder than a real glass has, and the composition may really crystallise or unmix. VASP then calculated the cells in r²SCAN+rVV10 at one k-point, without spin. A cell counts as relaxed if no force is over 0.15 eV/Å. A learned potential proposes how the ions follow a strain or a field, and directions in which it slides are pinned. That can leave one cell's modulus a fifth too high. The moduli are Voigt's averages, an upper bound. Neighbours are counted within 0.4 Å of the sum of their covalent radii but not across four-membered rings, and their means are over the atoms. The mean bond length averages each kind of bond's median. The formation energy is from the elements' crystals and molecules, whose runs had their own cutoff and k-meshes, with no correction. The electrons' responses are plain r²SCAN's. The spectrum is of independent electrons on a finer mesh, with the empty bands raised by HSE06's shift. Tauc's line is fitted where α is 100,000 to 400,000 per cm. The index is at 1550 nm, from that spectrum alone. The index leaves out the defects' absorption, below the Tauc gap or under 0.25 eV in r²SCAN. A nearly gapless cell's index can be a fifth from the others'.", "check_against_measurements": {"summary": "Against measurements on chalcogenide films and glasses, this method's mean error, and its root-mean-square error in a change, were: density 3% low and 4% (32 cases, and 1 with no value); Young's modulus 14% low and 20% (32 cases); index 7% high and 11% (18 cases); dielectric constant κ 4% high and 24% (8 cases, and 2 with no value); Tauc gap 22% low and 29% (27 cases). Over amorphous materials of all sorts, they were 1% high and 2% for 50 bond lengths, and 1% high and 13% for 53 coordination numbers. Between like materials the Tauc gap did no better than predicting no change. There were too few cases to judge dielectric constant κ. No formation energy or thermal conductivity was compared.", "properties": {"density": {"bar": "met", "least_change_taken_as_resolved": "10%"}, "Young's modulus": {"bar": "missed, with an error in a change of 20%, against a bar of 13% and 44% for predicting no change", "least_change_taken_as_resolved": "22%"}, "refractive index": {"bar": "missed, with an error in a change of 11%, against a bar of 3.5% and 22% for predicting no change", "least_change_taken_as_resolved": "13%"}, "mean bond length": {"bar": "missed, with an error in a change of 2.7% among films, against a bar of 2% and 22% for predicting no change", "least_change_taken_as_resolved": "4%"}, "mean coordination number": {"bar": "missed, with an error in a change of 13% (15% among films), against a bar of 10% and 69% for predicting no change", "least_change_taken_as_resolved": "17%"}}, "failed": {"Tauc gap, between like materials": "an error in a change of 29%, against a bar of 9% and 24% for predicting no change"}}, "atoms_in_the_cell": {"Ag": 14, "Ga": 6, "Se": 80}, "density_g_per_cm3": 5.08, "youngs_modulus_gpa": 21.618, "mean_coordination": 2.84, "mean_bond_length_angstrom": 2.499, "formation_energy_ev_per_atom": -0.036, "refractive_index": 3.338, "tauc_gap_ev": 0.907, "bulk_modulus_gpa": 17.136, "shear_modulus_gpa": 8.381, "hse06_gap_between_levels_at_gamma_ev": 0.421, "failures": ["It gave no response to a field. Its gap in r²SCAN is under 0.25 eV, which is too narrow for a finite field."], "structure_from_the_learned_potential": {"cubic_cell_side_angstrom": 13.792, "positions_angstrom": {"Ag": [[1.67, 2.627, 0.221], [10.029, 13.75, 10.497], [6.771, 6.879, 4.317], [12.774, 5.956, 8.116], [12.03, 11.826, 9.743], [11.847, 5.659, 1.861], [1.347, 4.336, 8.456], [7.895, 8.443, 8.421], [7.895, 0.116, 2.376], [8.552, 3.343, 4.073], [4.073, 5.851, 5.35], [10.681, 3.183, 11.049], [11.705, 3.634, 6.408], [6.565, 8.807, 13.019]], "Ga": [[0.895, 9.35, 8.859], [4.798, 4.633, 1.871], [2.643, 0.685, 10.573], [10.119, 8.498, 13.767], [11.549, 8.987, 7.186], [4.187, 9.183, 9.178]], "Se": [[3.641, 11.098, 7.808], [12.67, 3.335, 2.997], [6.07, 2.373, 7.687], [8.099, 8.379, 1.325], [1.799, 10.009, 6.741], [2.452, 6.777, 0.078], [12.989, 4.24, 10.073], [12.875, 1.962, 0.982], [4.268, 11.621, 11.665], [11.373, 3.97, 13.436], [11.201, 12.119, 4.043], [2.609, 13.789, 5.141], [2.427, 4.254, 12.09], [2.46, 3.929, 2.361], [0.801, 10.447, 13.578], [2.682, 11.515, 2.69], [3.295, 8.096, 3.954], [12.31, 5.997, 5.525], [5.693, 3.053, 0.302], [8.818, 10.869, 9.031], [13.071, 11.471, 5.328], [4.0, 1.835, 4.738], [12.532, 8.362, 9.259], [11.017, 2.259, 4.253], [0.253, 5.379, 11.776], [1.398, 6.027, 2.089], [4.736, 6.761, 0.693], [12.946, 9.077, 5.261], [5.364, 9.025, 3.624], [13.282, 0.935, 12.031], [0.692, 5.188, 5.017], [10.376, 6.849, 12.023], [8.197, 10.625, 4.946], [5.865, 4.484, 3.999], [11.842, 12.849, 12.146], [9.5, 0.215, 5.977], [10.058, 10.514, 12.443], [5.136, 6.134, 11.149], [8.034, 2.775, 11.29], [8.632, 0.476, 8.235], [5.958, 10.386, 5.581], [8.041, 11.433, 13.281], [13.395, 8.52, 13.229], [12.087, 12.13, 1.863], [4.862, 13.623, 10.536], [2.391, 8.071, 10.187], [8.896, 4.534, 8.568], [0.839, 11.462, 10.206], [7.206, 12.297, 8.117], [5.51, 7.723, 7.703], [13.228, 0.781, 8.525], [0.349, 2.186, 6.893], [2.043, 9.506, 1.734], [8.013, 0.632, 12.105], [8.141, 5.969, 1.325], [0.47, 0.914, 4.823], [2.943, 3.031, 10.096], [1.496, 13.176, 8.737], [4.953, 13.253, 0.218], [8.423, 7.698, 11.008], [1.9, 6.174, 6.791], [9.465, 0.871, 0.41], [5.435, 1.258, 1.813], [9.53, 5.644, 3.208], [10.456, 2.727, 8.467], [4.946, 11.639, 1.911], [8.259, 11.367, 1.819], [0.043, 13.666, 1.941], [10.756, 11.282, 7.587], [7.321, 5.636, 11.726], [1.68, 0.213, 12.717], [5.088, 5.66, 8.869], [9.684, 7.494, 6.724], [5.812, 10.051, 10.817], [9.4, 3.135, 0.671], [12.042, 8.25, 1.409], [7.663, 0.967, 4.771], [3.995, 2.919, 6.871], [9.002, 8.39, 4.606], [7.54, 4.108, 6.767]]}}, "structure_relaxed_by_dft": {"cubic_cell_side_angstrom": 13.917, "positions_angstrom": {"Ag": [[2.068, 2.551, 0.23], [10.214, 0.163, 10.414], [7.177, 6.904, 4.11], [12.856, 5.972, 8.121], [12.083, 11.957, 9.875], [12.057, 5.638, 1.779], [1.348, 4.367, 8.616], [8.023, 8.4, 8.469], [7.985, 0.066, 2.398], [8.511, 3.563, 4.088], [4.041, 5.842, 5.552], [10.711, 3.352, 11.111], [11.658, 3.788, 6.54], [6.761, 9.169, 13.096]], "Ga": [[0.836, 9.396, 8.929], [4.838, 4.565, 1.956], [2.599, 0.621, 10.687], [10.258, 8.551, 13.83], [11.625, 9.093, 7.213], [4.161, 9.202, 9.213]], "Se": [[3.616, 11.145, 7.89], [12.727, 3.445, 3.095], [5.982, 2.46, 7.758], [8.196, 8.489, 1.237], [1.724, 10.132, 6.822], [2.554, 6.653, 0.048], [13.02, 4.332, 10.201], [13.093, 1.978, 1.118], [4.294, 11.761, 11.708], [11.403, 3.925, 13.496], [11.352, 12.333, 4.062], [2.546, 0.031, 5.343], [2.492, 4.264, 12.137], [2.5, 3.884, 2.447], [0.796, 10.455, 13.817], [2.809, 11.557, 2.678], [3.408, 8.093, 4.293], [12.464, 6.015, 5.508], [5.823, 2.928, 0.492], [8.952, 10.885, 9.119], [13.161, 11.633, 5.428], [3.972, 1.795, 4.8], [12.592, 8.369, 9.27], [10.986, 2.453, 4.315], [0.2, 5.282, 11.982], [1.449, 5.978, 2.033], [4.816, 6.667, 0.766], [13.044, 9.262, 5.297], [5.42, 8.959, 3.66], [13.53, 1.205, 12.196], [0.749, 5.216, 5.12], [10.438, 6.916, 12.036], [8.271, 10.713, 4.995], [5.902, 4.642, 4.108], [12.004, 13.331, 12.134], [9.476, 0.268, 6.058], [10.437, 10.66, 12.657], [5.187, 6.231, 11.265], [8.145, 2.948, 11.49], [8.565, 0.413, 8.34], [6.036, 10.325, 5.606], [8.396, 11.664, 13.339], [13.602, 8.495, 13.369], [12.347, 12.288, 1.926], [4.862, 13.766, 10.563], [2.35, 8.024, 10.15], [8.848, 4.699, 8.605], [0.773, 11.46, 10.372], [7.285, 12.303, 8.269], [5.594, 7.742, 7.815], [13.122, 0.602, 8.534], [0.168, 2.177, 7.085], [1.957, 9.583, 1.885], [8.166, 0.763, 12.121], [8.143, 6.054, 1.119], [0.427, 0.996, 5.022], [2.882, 2.967, 10.171], [1.356, 13.201, 8.91], [5.049, 13.279, 0.14], [8.559, 7.981, 11.078], [1.823, 6.239, 6.981], [9.511, 0.801, 0.345], [5.465, 1.058, 1.886], [9.573, 5.639, 2.952], [10.406, 2.872, 8.608], [5.046, 11.57, 1.752], [8.382, 11.466, 1.762], [0.145, 13.873, 2.02], [10.852, 11.404, 7.665], [7.427, 5.938, 11.81], [1.708, 0.222, 12.88], [5.149, 5.7, 8.99], [9.772, 7.588, 6.695], [5.772, 10.122, 10.879], [9.539, 3.044, 0.788], [12.147, 8.216, 1.383], [7.766, 1.11, 4.733], [3.965, 3.087, 6.834], [9.179, 8.577, 4.587], [7.556, 4.111, 6.808]]}}, "run_times": ["melt and quench on the learned potential PET-MAD-S 1.6 (with VASP's single points, to correct its pressure), 6 runs (100 atoms): 5,166 to 6,651 s each on 4 vCPUs (AMD EPYC).", "r²SCAN+rVV10 relaxation in VASP, 6 runs (100 atoms): 684 to 2,352 s each on 16 vCPUs (AMD EPYC, Intel Xeon).", "a step, with no result, 4 runs: 122 to 169 s each on 16 vCPUs (AMD EPYC).", "r²SCAN+rVV10 elastic constants in VASP, 6 runs (100 atoms): 936 to 1,702 s each on 16 vCPUs (AMD EPYC, Intel Xeon).", "HSE06 levels in VASP, 4 runs (100 atoms): 246 to 345 s each on 16 vCPUs (AMD EPYC, Intel Xeon).", "r²SCAN optical spectrum in VASP, 4 runs (100 atoms): 808 to 971 s each on 16 vCPUs (AMD EPYC, Intel Xeon)."]}